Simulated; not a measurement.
{"conductor": "Cu (fcc)", "grain_boundary": "asymmetric 12.7° tilt boundary about [110], (-6 6 7)/(-7 7 5)", "series": ["Asymmetric tilt boundaries about [110] in Cu (fcc)", "The asymmetric 12.7° tilt boundary about [110], (-6 6 7)/(-7 7 5) in cubic conductors"], "method_of_the_energies": "Plane-wave PAW DFT in our DFT code, at 0 K, without vibrations or spin–orbit coupling. The periodic cell has 400 atoms, and two boundaries about 16 Å apart, which an inversion makes alike. r²SCAN relaxed its atoms (to 0.015 eV/Å, on a like mesh, and without the program's test for saddles) and its third vector. The energies are single points on a mesh of 48 k-points in the whole zone, in 2 layers along the normal, with a Gaussian smearing of 0.15 eV extrapolated to none, and with the search for lower electronic states on. Those in PBEsol and RPBE are on r²SCAN's structures, scaled evenly to each method's own bulk volume. The plane waves fade out smoothly around 450 eV in r²SCAN, 450 eV in PBEsol and 450 eV in RPBE. The boundary's energy is the excess over the perfect crystal, strained as each grain is, on the same k-points in the plane, so that much of their error cancels.", "method_of_the_resistance": "Landauer transmission at zero bias between two semi-infinite perfect crystals, from plane-wave PAW DFT in our DFT code, in r²SCAN, PBEsol and LAK (the meta-GGA of Lebeda, Aschebrock and Kümmel), all on one structure. The junction's potential comes from a slab of 570 atoms, with about 15 Å or more of each crystal, k-points that span 38 Å or more, a Gaussian smearing of 0.1 eV and no search for lower electronic states. Each crystal's potential comes from a bulk run of its own. The plane waves fade out smoothly around 450 eV in r²SCAN, 360 eV in PBEsol and 570 eV in LAK. The conductance per area, G, is averaged over the electrons' energies at 300 K, with the atoms at rest, and is summed over 38 inequivalent k-points in r²SCAN, on a fixed mesh of 18×4. With G₁ and G₂ the perfect crystals' ballistic conductances, the specific resistance is 1/G − (1/G₁ + 1/G₂)/2, a formula that takes the arriving electrons' directions to be randomised. 1 fΩ m² is 10⁻¹⁵ Ω m². The junction is one boundary of the periodic cell, cut midway to the next on each side, and not relaxed again. The program's second, refined self-consistent run was left out.", "structure_found_by": "Learned potentials only proposed the structures. 2 independent searches, and one more from their best, made 1,447 trials on the learned NEP89 and PET-MAD-XS, many with annealing, that varied the grains' slide and the boundary's number of atoms. The learned PET-MAD ranked the best. r²SCAN relaxed 5 candidates, and this is the lowest that ended soundly, as the relaxation's mesh ranked them. No larger repeat was tried, and the search kept the boundary to a layer about 10 Å thick.", "tests": "These tests began from our usual meshes, which have a single layer of k-points along the normal. We tested one randomly drawn high-angle boundary in each of nine conductors, in r²SCAN. Grains about 1.7 times as thick changed the energy by at most 3%. Outside MoSi2, they changed the resistance by 4% in Cu and by under 2% in the rest. In six, 18 Å of each crystal in place of 11, and a finer sum over k-points, each changed the resistance by under 1%. MoSi2's changed by 7% with a longer slab and by 2% with a finer sum. Searches twice as long, from other seeds, changed the energy by at most 1.9% for eight boundaries in elemental metals and eight in compounds, but two of their resistances by 5 and 9%. For one boundary each in CoAl, RhAl, IrAl, NiSi and NiSi2, 22 Å of each crystal in place of 15 changed the resistance by at most 0.4%, though a crystal's potential had strayed by up to 0.5 eV. On 15 ordered grain boundaries in 11 conductors, 25 Å of each crystal in the slab changed the resistance by at most 0.5%. As a second code, SIESTA with TBtrans repeated 21 of our smaller general boundaries and faults in PBEsol, on the same structures and by the same formula. Of those, 9 had guests, and all were drawn at random. Our DFT code's whole resistance differed from SIESTA's by a median 0.9%, and by at most 19%.", "lab_check": "This method missed its lab check. As a share of what measured polycrystals show for each boundary crossed, which is itself uncertain by up to twofold, the median resistance of three to five clean general boundaries was about 110% in Al, 30% in Cu and 30% in Ni. Against less certain measurements it was about 110% in Ag, 50% in Au and 90% in Mo. In Zn the search gave too few boundaries to compare. Earlier studies by this method missed too, as real boundaries in bulk metals resisted more than the calculated ones. These energies haven't been compared with measurements.", "geometry": {"chosen": "As one of a series of tilts about [110], with unlike planes on the two sides.", "lower grain": {"plane": "(-6 6 7)", "along_x": "[-1 -1 0]"}, "upper grain": {"plane": "(-7 7 5)", "along_x": "[-1 -1 0]"}, "disorientation_deg": 12.7, "that_smallest_equivalent_rotation's_axis_from_the_boundary's_normal_deg": 90, "largest_strain_of_either_grain_in_the_plane_percent": 0.41, "r²SCAN_lattice_constants_A": [3.576, 3.576, 3.576]}, "doubts": ["Some of these results are doubtful; see the notes after them."], "energy_J_m2": {"r²SCAN": 0.61, "PBEsol": 0.63, "RPBE": 0.5}, "resistance": {"r²SCAN": {"specific_resistance_fOhm_m2": 0.134, "conductance_per_fOhm_m2": 0.9709, "perfect_crystal's_ballistic_conductance_per_fOhm_m2": {"lower grain": 1.11, "upper grain": 1.12}, "percent_of_channels_reflected": {"lower grain": 12.8, "upper grain": 13.1}, "percent_that_must_reflect_for_want_of_a_channel_at_the_same_wavevector_of_this_cell": {"lower grain": 2.0, "upper grain": 2.0}, "change_in_the_resistance_on_every_other_k_point_percent": 0.7}, "PBEsol": {"specific_resistance_fOhm_m2": 0.134, "conductance_per_fOhm_m2": 0.97, "perfect_crystal's_ballistic_conductance_per_fOhm_m2": {"lower grain": 1.11, "upper grain": 1.12}, "percent_of_channels_reflected": {"lower grain": 12.8, "upper grain": 13.2}, "percent_that_must_reflect_for_want_of_a_channel_at_the_same_wavevector_of_this_cell": {"lower grain": 1.0, "upper grain": 2.0}, "change_in_the_resistance_on_every_other_k_point_percent": 2.5}, "LAK": {"specific_resistance_fOhm_m2": 0.136, "conductance_per_fOhm_m2": 0.9677, "perfect_crystal's_ballistic_conductance_per_fOhm_m2": {"lower grain": 1.11, "upper grain": 1.12}, "percent_of_channels_reflected": {"lower grain": 13.0, "upper grain": 13.4}, "percent_that_must_reflect_for_want_of_a_channel_at_the_same_wavevector_of_this_cell": {"lower grain": 2.0, "upper grain": 2.0}, "change_in_the_resistance_on_every_other_k_point_percent": 1.8}}, "its_range_across_methods_as_percent_of_their_mean": 2.0, "resistivity_that_one_such_boundary_across_a_line_every_10_nm_would_add_uOhm_cm": {"r²SCAN": 1.34, "PBEsol": 1.34, "LAK": 1.36}, "resistance_over_that_of_a_wall_that_scatters_every_electron_at_random": {"r²SCAN": 0.15, "PBEsol": 0.15, "LAK": 0.15}, "another_form_of_this_boundary": {"about": "In r²SCAN, the next form, as the relaxation's mesh ranked them.", "energy_J_m2": 0.64, "specific_resistance_fOhm_m2": 0.136}, "the_boundary": {"about": "In r²SCAN, against the perfect crystal with as many atoms. An atom is disturbed if its dozen or so nearest neighbours lie, as a root mean square, over 0.25 Å from their places on either side.", "repeat's_area_A2": 141.2, "excess_volume_A3_per_A2": 0.21, "disturbed_atoms_per_nm2": 43.9, "thickness_of_their_layer_A": 9.8, "change_in_pairs_within_3.05_A_per_nm2": {"Cu–Cu": -5.7}, "shortest_distances_A": {"Cu–Cu": {"here": 2.34, "in_the_bulk": 2.53}}, "roomiest_hole's_distance_to_its_atoms_A": {"here": 2.05, "in_the_bulk": 1.79}}, "structure": {"repeat_in_the_plane_A": [[5.0567, 0.0, 0.0], [0.0, 27.9265, 0.0]], "lower_crystal": {"fills_the_heights_below_A": 0.0, "vectors_A": [[-2.5284, 0.0, 0.0], [0.0, -27.9265, 0.0], [1.2641, 2.1929, 0.1623]], "atoms_A": [["Cu", 1.896, 26.83, -0.081]]}, "atoms_between_A": [["Cu", 3.16, 1.097, 0.054], ["Cu", 0.632, 1.097, 0.054], ["Cu", 1.896, 3.287, 0.161], ["Cu", 4.425, 3.287, 0.162], ["Cu", 0.632, 5.473, 0.278], ["Cu", 3.161, 5.473, 0.278], ["Cu", 4.425, 7.671, 0.455], ["Cu", 1.896, 7.671, 0.455], ["Cu", 0.632, 9.881, 0.693], ["Cu", 3.16, 9.881, 0.693], ["Cu", 4.425, 12.076, 0.914], ["Cu", 1.896, 12.076, 0.914], ["Cu", 0.632, 14.248, 1.067], ["Cu", 3.16, 14.248, 1.067], ["Cu", 1.896, 16.425, 1.211], ["Cu", 4.425, 16.425, 1.211], ["Cu", 0.632, 18.631, 1.431], ["Cu", 3.16, 18.631, 1.431], ["Cu", 1.896, 20.841, 1.662], ["Cu", 4.424, 20.841, 1.662], ["Cu", 0.632, 23.031, 1.832], ["Cu", 3.16, 23.031, 1.832], ["Cu", 1.896, 25.211, 1.931], ["Cu", 4.424, 25.211, 1.931], ["Cu", 3.16, 27.4, 2.029], ["Cu", 0.632, 27.4, 2.029], ["Cu", 4.425, 1.67, 2.138], ["Cu", 1.896, 1.67, 2.139], ["Cu", 0.632, 3.863, 2.257], ["Cu", 3.16, 3.863, 2.257], ["Cu", 4.425, 6.048, 2.377], ["Cu", 1.896, 6.048, 2.377], ["Cu", 0.632, 8.251, 2.563], ["Cu", 3.16, 8.251, 2.563], ["Cu", 4.425, 10.47, 2.829], ["Cu", 1.896, 10.47, 2.829], ["Cu", 0.632, 12.65, 3.065], ["Cu", 3.16, 12.65, 3.065], ["Cu", 1.896, 14.811, 3.195], ["Cu", 4.425, 14.811, 3.195], ["Cu", 3.16, 16.992, 3.312], ["Cu", 0.632, 16.992, 3.312], ["Cu", 1.896, 19.22, 3.548], ["Cu", 4.425, 19.22, 3.548], ["Cu", 0.632, 21.429, 3.796], ["Cu", 3.16, 21.429, 3.796], ["Cu", 1.896, 23.598, 3.95], ["Cu", 4.424, 23.598, 3.95], ["Cu", 0.632, 25.776, 4.015], ["Cu", 3.16, 25.776, 4.015], ["Cu", 4.424, 0.049, 4.105], ["Cu", 1.896, 0.05, 4.105], ["Cu", 3.16, 2.257, 4.221], ["Cu", 0.632, 2.257, 4.221], ["Cu", 4.425, 4.447, 4.357], ["Cu", 1.896, 4.447, 4.357], ["Cu", 3.16, 6.62, 4.466], ["Cu", 0.632, 6.62, 4.466], ["Cu", 4.425, 8.832, 4.652], ["Cu", 1.896, 8.832, 4.652], ["Cu", 0.632, 11.067, 5.002], ["Cu", 3.16, 11.067, 5.002], ["Cu", 1.896, 13.195, 5.247], ["Cu", 4.424, 13.195, 5.247], ["Cu", 3.16, 15.36, 5.301], ["Cu", 0.632, 15.36, 5.301], ["Cu", 4.425, 17.563, 5.379], ["Cu", 1.896, 17.563, 5.379], ["Cu", 0.632, 19.822, 5.674], ["Cu", 3.16, 19.822, 5.674], ["Cu", 4.425, 21.962, 5.985], ["Cu", 1.896, 21.962, 5.985], ["Cu", 0.632, 24.147, 6.061], ["Cu", 3.16, 24.147, 6.061], ["Cu", 1.896, 26.352, 6.087], ["Cu", 4.424, 26.352, 6.087], ["Cu", 3.16, 0.667, 6.169], ["Cu", 0.632, 0.667, 6.169], ["Cu", 4.425, 2.86, 6.316], ["Cu", 1.896, 2.86, 6.316], ["Cu", 3.16, 5.007, 6.486], ["Cu", 0.632, 5.007, 6.486], ["Cu", 4.425, 7.178, 6.537], ["Cu", 1.896, 7.178, 6.537], ["Cu", 3.16, 9.413, 6.72], ["Cu", 0.632, 9.413, 6.72], ["Cu", 1.896, 15.953, 7.372], ["Cu", 4.425, 15.953, 7.372], ["Cu", 1.896, 11.504, 7.381], ["Cu", 4.425, 11.504, 7.381], ["Cu", 3.16, 13.729, 7.382], ["Cu", 0.632, 13.729, 7.382], ["Cu", 3.16, 18.179, 7.392], ["Cu", 0.632, 18.179, 7.392], ["Cu", 0.632, 20.976, 8.049], ["Cu", 3.16, 20.976, 8.049], ["Cu", 4.424, 27.725, 8.126], ["Cu", 1.896, 27.725, 8.126], ["Cu", 0.632, 25.487, 8.141], ["Cu", 3.16, 25.487, 8.142], ["Cu", 1.896, 23.245, 8.148], ["Cu", 4.424, 23.245, 8.148], ["Cu", 3.16, 2.07, 8.308], ["Cu", 0.632, 2.07, 8.308], ["Cu", 1.896, 8.518, 8.557], ["Cu", 4.425, 8.518, 8.557], ["Cu", 1.896, 4.192, 8.573], ["Cu", 4.425, 4.192, 8.573], ["Cu", 0.632, 6.354, 8.59], ["Cu", 3.16, 6.354, 8.59], ["Cu", 4.425, 19.119, 9.231], ["Cu", 1.896, 19.119, 9.231], ["Cu", 3.16, 16.786, 9.385], ["Cu", 0.632, 16.786, 9.385], ["Cu", 4.425, 14.544, 9.45], ["Cu", 1.896, 14.544, 9.45], ["Cu", 3.16, 12.324, 9.532], ["Cu", 0.632, 12.324, 9.532], ["Cu", 0.632, 0.54, 10.096], ["Cu", 3.16, 0.54, 10.096], ["Cu", 4.425, 10.244, 10.144], ["Cu", 1.896, 10.244, 10.144], ["Cu", 4.424, 26.271, 10.177], ["Cu", 1.896, 26.271, 10.178], ["Cu", 0.632, 24.063, 10.238], ["Cu", 3.16, 24.063, 10.238], ["Cu", 1.896, 21.845, 10.255], ["Cu", 4.425, 21.845, 10.255], ["Cu", 0.632, 7.917, 10.559], ["Cu", 3.16, 7.917, 10.559], ["Cu", 3.16, 3.367, 10.66], ["Cu", 0.632, 3.367, 10.66], ["Cu", 4.424, 5.636, 10.663], ["Cu", 1.896, 5.636, 10.663], ["Cu", 0.632, 19.896, 11.145], ["Cu", 3.16, 19.896, 11.145], ["Cu", 4.425, 17.682, 11.328], ["Cu", 1.896, 17.682, 11.327], ["Cu", 0.632, 15.44, 11.47], ["Cu", 3.161, 15.441, 11.47], ["Cu", 1.896, 13.228, 11.616], ["Cu", 4.425, 13.228, 11.616], ["Cu", 1.896, 1.556, 11.875], ["Cu", 4.424, 1.556, 11.875], ["Cu", 0.632, 11.114, 12.068], ["Cu", 3.16, 11.114, 12.068], ["Cu", 3.16, 27.222, 12.172], ["Cu", 0.632, 27.222, 12.172], ["Cu", 4.425, 25.007, 12.297], ["Cu", 1.896, 25.007, 12.296], ["Cu", 3.16, 22.818, 12.412], ["Cu", 0.632, 22.818, 12.412], ["Cu", 4.425, 8.923, 12.422], ["Cu", 1.896, 8.923, 12.422], ["Cu", 0.632, 6.624, 12.651], ["Cu", 3.16, 6.624, 12.651], ["Cu", 1.896, 4.366, 12.803], ["Cu", 4.425, 4.366, 12.803], ["Cu", 1.896, 20.785, 13.026], ["Cu", 4.425, 20.785, 13.026], ["Cu", 3.161, 18.6, 13.283], ["Cu", 0.632, 18.6, 13.283], ["Cu", 4.425, 16.393, 13.453], ["Cu", 1.896, 16.393, 13.453], ["Cu", 3.161, 14.194, 13.641], ["Cu", 0.632, 14.194, 13.641], ["Cu", 0.632, 2.426, 13.721], ["Cu", 3.16, 2.426, 13.721], ["Cu", 1.896, 12.062, 13.999], ["Cu", 4.425, 12.062, 13.999], ["Cu", 1.896, 0.281, 14.1], ["Cu", 4.425, 0.281, 14.1], ["Cu", 0.632, 26.003, 14.308], ["Cu", 3.161, 26.003, 14.308], ["Cu", 3.16, 9.905, 14.346], ["Cu", 0.632, 9.905, 14.345], ["Cu", 1.896, 23.822, 14.489], ["Cu", 4.425, 23.822, 14.489], ["Cu", 1.896, 7.676, 14.579], ["Cu", 4.425, 7.676, 14.579], ["Cu", 3.161, 5.44, 14.823], ["Cu", 0.632, 5.44, 14.823], ["Cu", 3.161, 21.736, 14.925], ["Cu", 0.632, 21.736, 14.925], ["Cu", 4.425, 19.572, 15.228], ["Cu", 1.897, 19.572, 15.228], ["Cu", 3.161, 17.371, 15.424], ["Cu", 0.632, 17.371, 15.424], ["Cu", 4.425, 3.402, 15.512], ["Cu", 1.896, 3.402, 15.512], ["Cu", 1.896, 15.176, 15.626], ["Cu", 4.425, 15.176, 15.626], ["Cu", 3.161, 13.03, 15.948], ["Cu", 0.632, 13.03, 15.948], ["Cu", 0.632, 1.298, 16.042], ["Cu", 3.16, 1.298, 16.042], ["Cu", 4.425, 27.021, 16.279], ["Cu", 1.896, 27.021, 16.279], ["Cu", 1.896, 10.906, 16.309], ["Cu", 4.425, 10.906, 16.309], ["Cu", 0.632, 24.827, 16.5], ["Cu", 3.161, 24.827, 16.5]], "upper_crystal": {"fills_the_heights_above_A": 16.566, "vectors_A": [[-2.5284, 0.0, 0.0], [-1.2642, -13.9632, 0.0], [-1.2642, -2.1578, 0.3229]], "atoms_A": [["Cu", 1.896, 10.885, 16.405]]}}, "notes_on_the_results": {"doubts": ["A candidate that r²SCAN put 0.03 J/m² (5%) lower was set aside, since even a grain's middle had left the crystal's sites. That gain may come only from the cell's two boundaries meeting, but between thicker grains this one may spread further.", "Atoms in the middle between the two boundaries lie up to 0.3 Å from the crystal's sites, so the junction is strained where it meets the perfect crystals, and a longer cell may give other values.", "In r²SCAN and PBEsol: a crystal's potential in the slab strays from its bulk's by over 0.15 eV somewhere, so the slab may be too short."]}, "run_times": ["r²SCAN relaxation of the bulk, in our DFT code (1 atoms): 6 s on 16 vCPUs (AMD EPYC).", "r²SCAN relaxation of the two strained crystals, in our DFT code (1 atoms): 14 s on one H200.", "search for the boundary's low forms, on the learned potentials NEP89, PET-MAD-XS and PET-MAD, 3 runs: 3,248 to 3,448 s each on 32 vCPUs (AMD EPYC).", "r²SCAN relaxation of a form of the boundary, in our DFT code, 5 runs (366 to 406 atoms): 59 to 101 s each on one H100.", "r²SCAN single points of the grains' perfect crystals, in our DFT code, 2 runs (1 atoms): 9 to 20 s each on one H100.", "r²SCAN single point of the bicrystal, in our DFT code, 2 runs (400 to 406 atoms): 220 to 278 s each on one H100.", "PBEsol relaxation of the bulk, in our DFT code (1 atoms): 6 s on 16 vCPUs (AMD EPYC).", "PBEsol single point of the bicrystal, in our DFT code (400 atoms): 146 s on one H100.", "PBEsol single points of the grains' perfect crystals, in our DFT code (1 atoms): 17 s on one H100.", "RPBE relaxation of the bulk, in our DFT code (1 atoms): 6 s on 16 vCPUs (AMD EPYC).", "RPBE single point of the bicrystal, in our DFT code (400 atoms): 166 s on one H100.", "RPBE single points of the grains' perfect crystals, in our DFT code (1 atoms): 16 s on one H100.", "r²SCAN transmission in our DFT code, 2 runs (570 to 574 atoms): 931 to 957 s each on one H100.", "PBEsol transmission in our DFT code (570 atoms): 454 s on one H100.", "transmission in our DFT code, with no result as it ran out of memory: 215 s on one H100.", "LAK transmission in our DFT code, in which at least one calculation stopped for want of memory: 4 s on 32 vCPUs (AMD EPYC).", "LAK transmission in our DFT code (570 atoms): 1,069 s on one H100."]}